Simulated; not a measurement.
{"formula": "C4H6N14Ni", "space_group": "P-1", "property": "effective masses", "method": {"name": "r²SCAN+rVV10 without spin–orbit coupling or phonons, as the bare bands' conductivity masses, averaged over each edge's carriers at 300 K", "program": "The DFT code and BoltzTraP2 26.3.1", "known_error": "We have no test on magnets or on bands as narrow as its electrons' and holes', whose masses depend strongly on the functional, and whose real carriers often hop as small polarons."}, "notes": ["A carrier's mass is the harmonic mean over directions.", "The distance to the next band is the least at one k-point, among the states within 0.1 eV of the edge.", "A density-of-states mass is that of one band with both spins which would hold as many carriers.", "The moments are held in their order, which a real crystal may have lost at 300 K. Another order, even of nearly the same energy, can halve or double a heavy mass.", "Values are capped at 50 mₑ. A heavier mass is only rough, and the interpolation's noise can make it far too light.", "Coordinates of k are in the reciprocal axes of the conventional cell.", "The remaining notes are on the crystal's structure and ground state.", "r²SCAN makes azides too stable beside N₂. So an azide can seem stable though the real one would release energy by giving off N₂.", "Without a U, the gap in r²SCAN+rVV10 of a compound with moments on an open d shell can be several times too narrow.", "r²SCAN+rVV10 can choose the wrong magnetic order, or give one to a crystal that really has none."], "caution": "Some of these results are doubtful; see the notes after them.", "values": {"electron_mass_mₑ": 20, "electron_masses_by_direction_mₑ": {"at 15° from [10−1]": 9.9, "at 19° from a": 21, "normal to the ac plane": "over 50"}, "electron_density_of_states_mass_mₑ": 11, "effective_density_of_conduction_states_at_300_K_per_cm3": 9.6e+20, "conduction_bottom_at": "near k = (0.14, −0.17, 0.31)", "distance_to_the_next_conduction_band_of_its_spin_eV": 0.02, "distance_to_the_conduction_bottom_of_the_other_spin_eV": 0.76, "hole_mass_mₑ": 5.0, "hole_masses_by_direction_mₑ": {"at 7° from [10−1]": 2.0, "at 26° from [101]": 9.1, "normal to the ac plane": "over 50"}, "hole_density_of_states_mass_mₑ": 5.4, "effective_density_of_valence_states_at_300_K_per_cm3": 3.2e+20, "valence_top_at": "Γ", "distance_to_the_next_valence_band_of_its_spin_eV": 0.08, "distance_to_the_valence_top_of_the_other_spin_eV": 0.33}, "structure": {"cell": {"a": 6.519, "b": 8.875, "c": 9.25, "alpha": 75.61, "beta": 87.78, "gamma": 70.41}, "sites": [["Ni", "1a", 0, 0, 0], ["Ni", "1f", 0.5, 0, 0.5], ["C", "2i", 0.0176, 0.2259, 0.4282], ["C", "2i", 0.2228, 0.2474, 0.8751], ["C", "2i", 0.3238, 0.5264, 0.6579], ["C", "2i", 0.3872, 0.4763, 0.8237], ["N", "2i", 0.0521, 0.4681, 0.3547], ["N", "2i", 0.0916, 0.6136, 0.6248], ["N", "2i", 0.1272, 0.2644, 0.0964], ["N", "2i", 0.1115, 0.8906, 0.2217], ["N", "2i", 0.1273, 0.1835, 0.9905], ["N", "2i", 0.2181, 0.3747, 0.0486], ["N", "2i", 0.2257, 0.207, 0.44], ["N", "2i", 0.2415, 0.3595, 0.3933], ["N", "2i", 0.2636, 0.8904, 0.2854], ["N", "2i", 0.2782, 0.3663, 0.9094], ["N", "2i", 0.2959, 0.8659, 0.922], ["N", "2i", 0.3181, 0.881, 0.7931], ["N", "2i", 0.3363, 0.8895, 0.665], ["N", "2i", 0.419, 0.8803, 0.3527], ["H", "2i", 0.059, 0.8672, 0.55], ["H", "2i", 0.2525, 0.2107, 0.7716], ["H", "2i", 0.3428, 0.5828, 0.8715], ["H", "2i", 0.3681, 0.419, 0.611], ["H", "2i", 0.4106, 0.6088, 0.6026], ["H", "2i", 0.4364, 0.5861, 0.161]], "relaxed_in": "r²SCAN+rVV10", "starting_structure": "a measured one from the Crystallography Open Database"}, "ground_state": {"method": "r²SCAN+rVV10", "program": "dft", "energy_above_hull_meV_per_atom": 362, "magnetic_order": "ferromagnetic", "kind_of_order_is_decided_in_this_method": false}, "notes_on_the_results": {"notes": ["Electrons, whose edge lies at a point near k = (0.14, −0.17, 0.31): 9.91 mₑ at 15° from [10−1], 21.2 at 19° from a and 1500 normal to the ac plane, with a harmonic mean of 20.2. Their density-of-states mass, that of one band with both spins which would hold as many carriers as all their valleys do, is 11.3 mₑ. At the edge's own wavevector, the next band of its spin lies 0.12 eV higher. Among the states within 0.1 eV of the edge, that vertical distance falls to about 0.02 eV. The other spin's edge lies about 0.76 eV higher.", "Holes, whose edge lies at Γ: 2.05 mₑ at 7° from [10−1], 9.05 at 26° from [101] and 630 normal to the ac plane, with a harmonic mean of 4.99. Their density-of-states mass, that of one band with both spins which would hold as many carriers as all their valleys do, is 5.42 mₑ. At the edge's own wavevector, the next band of its spin lies 0.10 eV lower. Among the states within 0.1 eV of the edge, that vertical distance falls to about 0.08 eV. The other spin's edge lies about 0.33 eV lower.", "HSE06 puts the valence top at zone-boundary point k = (0.5, 0.5, 0.5), so the holes' masses may differ from these.", "The gap of these bands, 2.33 eV, is well under HSE06's, 4.06, but HSE06 can overstate the gaps of such compounds, so either may be the nearer.", "The remaining notes are on the crystal's structure and ground state.", "The magnetic order is undecided, since the lowest states are too close to rank with confidence."]}, "run_times": {"this_property": ["r²SCAN+rVV10 single point with band energies, 6 runs (50 atoms, 80 k-points, spin-polarised): from 45 s (bands at 1 k-point) to 2.5 min (bands at 320 k-points) on 16 vCPUs (AMD EPYC), summing to 11 min.", "BoltzTraP2, band interpolation and Boltzmann transport (50 atoms, 11 bands, 558 irreducible k-points): 6 s on 4 vCPUs (Intel Xeon).", "Together these used 2.9 vCPU-hours."]}}